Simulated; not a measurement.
{"material": "amorphous Be₀.₇Ta₀.₃O₁.₄₅ on 4H-SiC", "family": "amorphous insulators on GaN and silicon carbide", "design": {"channel": "4H-SiC", "host": "Be", "guest": "Ta", "share": 0.3, "nitrogen": 0}, "what": "one periodic stack of amorphous Be₀.₇Ta₀.₃O₁.₄₅ and 4H-SiC(0001), with two interfaces", "formula": "Be33Ta14C120H24O80Si120", "method": "Quenched from the melt with the learned potential PET-MAD, and partly relaxed in r²SCAN with the channel's inner planes held. The barriers use this stack's line-up, HSE06 edges for the channel, and dielectric-dependent PBE0 edges for the vibrating glass. The channel is two mirrored halves, whose backs are capped with hydrogen and face each other across a gap.", "check_against_measurements": {"summary": "Barriers for holes were compared with 18 photoemission values from three groups, mostly of simple oxides on GaN. A change of insulator within one group's values was 0.63 eV off, against 1.03 eV for predicting no change, but among the metal oxides alone it was hardly better than predicting no change. Barriers for electrons failed the same check (1.6 eV off, no better than no change), and oxynitrides, the interface's own dipole and the other properties are unchecked.", "properties": {"barrier for holes": {"bar": "missed, with an error in a change of 0.63 eV, where 0.5 was allowed and predicting no change gives 1.03", "least_change_taken_as_resolved": "0.65 eV"}}, "failed": {"barrier for electrons": "an error in a change of 1.63 eV, against a bar of 0.50 and 1.60 for predicting no change"}}, "known_limit": "Against 12 measured cases on GaN and SiC, ten of this method's conduction edges were within about 0.8 eV, as often high as low. MgO's was about 3 eV too low, and that of an oxide of Al and Ti 1.5 eV too high. So a change in the barrier for electrons between insulators was no better than predicting none.", "caveats": ["By our own rule, a cell is partly crystallised if its cations' strongest Bragg peak is over half a perfect crystal's. Glassy ones have 0.15 to 0.4 of it, and some lie between.", "The hybrid's gaps of these glasses can miss those of real films by about 2 eV either way. Silica's is 9.9 eV against a measured 8.9 (Afanas'ev and Stesmans, 2000), and MgO's barriers on GaN are 2.3 eV for holes and 0.1 for electrons, against a measured 1.2 and 2.8 (Supardan and colleagues, 2019)."], "quench_ps": 14.4, "partly_crystallised": false, "strongest_bragg_peak_of_the_cations": 0.222, "barriers_ev": {"electrons": 0.616, "holes": 2.751}, "r2scan_gap_at_one_k_point_ev": 2.191, "largest_force_left_ev_angstrom": 0.03, "structure_from_learned_potential": {"lattice_angstrom": [[9.228, 5.328, 0.0], [-9.228, 5.328, 0.0], [0.0, 0.0, 44.358]], "sites_fractional": [["Si", 0.003, 0.5025, 0.6178], ["Si", 0.1691, 0.8345, 0.6187], ["Si", 0.0053, 0.0074, 0.6184], ["Si", 0.1721, 0.3369, 0.6172], ["Si", 0.3342, 0.6687, 0.6185], ["Si", 0.3386, 0.1734, 0.619], ["Si", 0.5026, 0.5041, 0.6164], ["Si", 0.6662, 0.8363, 0.6162], ["Si", 0.5047, 0.0046, 0.6163], ["Si", 0.6641, 0.3319, 0.6181], ["Si", 0.8321, 0.6706, 0.6184], ["Si", 0.8343, 0.1724, 0.6179], ["C", 0.1683, 0.6689, 0.6036], ["C", 0.3343, 0.0031, 0.6047], ["C", 0.1715, 0.1704, 0.6034], ["C", 0.3357, 0.5041, 0.6032], ["C", 0.499, 0.8347, 0.6032], ["C", 0.5025, 0.3369, 0.6033], ["C", 0.6681, 0.6698, 0.6026], ["C", 0.8361, 0.004, 0.6043], ["C", 0.6686, 0.1708, 0.602], ["C", 0.8336, 0.5016, 0.6054], ["C", 0.002, 0.8366, 0.6051], ["C", 0.0044, 0.3368, 0.604], ["Si", 0.1671, 0.667, 0.5612], ["Si", 0.3331, 0.0006, 0.5616], ["Si", 0.1677, 0.1672, 0.5611], ["Si", 0.3335, 0.5008, 0.5609], ["Si", 0.4994, 0.8331, 0.5609], ["Si", 0.5003, 0.3335, 0.561], ["Si", 0.6669, 0.667, 0.5606], ["Si", 0.834, 0.0008, 0.5614], ["Si", 0.667, 0.1676, 0.5606], ["Si", 0.8331, 0.5, 0.5617], ["Si", 0.0003, 0.8339, 0.5617], ["Si", 0.0008, 0.334, 0.5613], ["C", 0.1667, 0.5, 0.547], ["C", 0.3333, 0.8333, 0.547], ["C", 0.1667, 1.0, 0.547], ["C", 0.3333, 0.3333, 0.547], ["C", 0.5, 0.6667, 0.547], ["C", 0.5, 0.1667, 0.547], ["C", 0.6667, 0.5, 0.547], ["C", 0.8333, 0.8333, 0.547], ["C", 0.6667, 1.0, 0.547], ["C", 0.8333, 0.3333, 0.547], ["C", 0.0, 0.6667, 0.547], ["C", 0.0, 0.1667, 0.547], ["Si", 0.1667, 0.5, 0.5043], ["Si", 0.3333, 0.8333, 0.5043], ["Si", 0.1667, 1.0, 0.5043], ["Si", 0.3333, 0.3333, 0.5043], ["Si", 0.5, 0.6667, 0.5043], ["Si", 0.5, 0.1667, 0.5043], ["Si", 0.6667, 0.5, 0.5043], ["Si", 0.8333, 0.8333, 0.5043], ["Si", 0.6667, 1.0, 0.5043], ["Si", 0.8333, 0.3333, 0.5043], ["Si", 0.0, 0.6667, 0.5043], ["Si", 0.0, 0.1667, 0.5043], ["C", 0.1667, 0.6667, 0.49], ["C", 0.3333, 0.0, 0.49], ["C", 0.1667, 0.1667, 0.49], ["C", 0.3333, 0.5, 0.49], ["C", 0.5, 0.8333, 0.49], ["C", 0.5, 0.3333, 0.49], ["C", 0.6667, 0.6667, 0.49], ["C", 0.8333, 0.0, 0.49], ["C", 0.6667, 0.1667, 0.49], ["C", 0.8333, 0.5, 0.49], ["C", 0.0, 0.8333, 0.49], ["C", 0.0, 0.3333, 0.49], ["Si", 0.1667, 0.6667, 0.4475], ["Si", 0.3333, 0.0, 0.4475], ["Si", 0.1667, 0.1667, 0.4475], ["Si", 0.3333, 0.5, 0.4475], ["Si", 0.5, 0.8333, 0.4475], ["Si", 0.5, 0.3333, 0.4475], ["Si", 0.6667, 0.6667, 0.4475], ["Si", 0.8333, 0.0, 0.4475], ["Si", 0.6667, 0.1667, 0.4475], ["Si", 0.8333, 0.5, 0.4475], ["Si", 0.0, 0.8333, 0.4475], ["Si", 0.0, 0.3333, 0.4475], ["C", 1.0, 0.5, 0.4334], ["C", 0.1667, 0.8333, 0.4334], ["C", 0.0, 0.0, 0.4334], ["C", 0.1667, 0.3333, 0.4334], ["C", 0.3333, 0.6667, 0.4334], ["C", 0.3333, 0.1667, 0.4334], ["C", 0.5, 0.5, 0.4334], ["C", 0.6667, 0.8333, 0.4334], ["C", 0.5, 1.0, 0.4334], ["C", 0.6667, 0.3333, 0.4334], ["C", 0.8333, 0.6667, 0.4334], ["C", 0.8333, 0.1667, 0.4334], ["Si", 1.0, 0.5, 0.3907], ["Si", 0.1667, 0.8333, 0.3907], ["Si", 0.0, 0.0, 0.3907], ["Si", 0.1667, 0.3333, 0.3907], ["Si", 0.3333, 0.6667, 0.3907], ["Si", 0.3333, 0.1667, 0.3907], ["Si", 0.5, 0.5, 0.3907], ["Si", 0.6667, 0.8333, 0.3907], ["Si", 0.5, 1.0, 0.3907], ["Si", 0.6667, 0.3333, 0.3907], ["Si", 0.8333, 0.6667, 0.3907], ["Si", 0.8333, 0.1667, 0.3907], ["C", 0.1667, 0.6667, 0.3765], ["C", 0.3333, 0.0, 0.3765], ["C", 0.1667, 0.1667, 0.3765], ["C", 0.3333, 0.5, 0.3765], ["C", 0.5, 0.8333, 0.3765], ["C", 0.5, 0.3333, 0.3765], ["C", 0.6667, 0.6667, 0.3765], ["C", 0.8333, 0.0, 0.3765], ["C", 0.6667, 0.1667, 0.3765], ["C", 0.8333, 0.5, 0.3765], ["C", 0.0, 0.8333, 0.3765], ["C", 0.0, 0.3333, 0.3765], ["H", 0.1667, 0.6667, 0.3524], ["H", 0.3333, 0.0, 0.3524], ["H", 0.1667, 0.1667, 0.3524], ["H", 0.3333, 0.5, 0.3524], ["H", 0.5, 0.8333, 0.3524], ["H", 0.5, 0.3333, 0.3524], ["H", 0.6667, 0.6667, 0.3524], ["H", 0.8333, 0.0, 0.3524], ["H", 0.6667, 0.1667, 0.3524], ["H", 0.8333, 0.5, 0.3524], ["H", 0.0, 0.8333, 0.3524], ["H", 0.0, 0.3333, 0.3524], ["Si", 0.0021, 0.5026, 0.9993], ["Si", 0.1595, 0.829, 0.0002], ["Si", 0.9968, 0.9986, 0.0028], ["Si", 0.1607, 0.328, 0.0], ["Si", 0.3356, 0.6681, 0.9984], ["Si", 0.3279, 0.1683, 0.9991], ["Si", 0.5032, 0.5054, 0.9978], ["Si", 0.6647, 0.837, 0.9999], ["Si", 0.5033, 0.0093, 0.998], ["Si", 0.6673, 0.3397, 0.001], ["Si", 0.8325, 0.6698, 0.0002], ["Si", 0.8306, 0.1741, 1.0], ["C", 0.169, 0.668, 0.0138], ["C", 0.331, 0.0008, 0.0118], ["C", 0.1643, 0.1663, 0.0153], ["C", 0.332, 0.4982, 0.0123], ["C", 0.4986, 0.8387, 0.0134], ["C", 0.4972, 0.3355, 0.0132], ["C", 0.6662, 0.6701, 0.0142], ["C", 0.8312, 0.0053, 0.0137], ["C", 0.6657, 0.1714, 0.0145], ["C", 0.8351, 0.5043, 0.0143], ["C", 0.9975, 0.8329, 0.0158], ["C", 0.9992, 0.3356, 0.0142], ["Si", 0.1674, 0.6669, 0.0564], ["Si", 0.3331, 0.0, 0.0558], ["Si", 0.1668, 0.1669, 0.0573], ["Si", 0.3334, 0.4997, 0.0558], ["Si", 0.4994, 0.8345, 0.0561], ["Si", 0.4992, 0.3339, 0.0562], ["Si", 0.6664, 0.667, 0.0566], ["Si", 0.8325, 0.001, 0.0567], ["Si", 0.6665, 0.1672, 0.0568], ["Si", 0.8339, 0.501, 0.0567], ["Si", 0.9993, 0.8326, 0.0574], ["Si", 0.9999, 0.3339, 0.0567], ["C", 0.1667, 0.5, 0.0708], ["C", 0.3333, 0.8333, 0.0708], ["C", 0.1667, 1.0, 0.0708], ["C", 0.3333, 0.3333, 0.0708], ["C", 0.5, 0.6667, 0.0708], ["C", 0.5, 0.1667, 0.0708], ["C", 0.6667, 0.5, 0.0708], ["C", 0.8333, 0.8333, 0.0708], ["C", 0.6667, 1.0, 0.0708], ["C", 0.8333, 0.3333, 0.0708], ["C", 0.0, 0.6667, 0.0708], ["C", 0.0, 0.1667, 0.0708], ["Si", 0.1667, 0.5, 0.1135], ["Si", 0.3333, 0.8333, 0.1135], ["Si", 0.1667, 1.0, 0.1135], ["Si", 0.3333, 0.3333, 0.1135], ["Si", 0.5, 0.6667, 0.1135], ["Si", 0.5, 0.1667, 0.1135], ["Si", 0.6667, 0.5, 0.1135], ["Si", 0.8333, 0.8333, 0.1135], ["Si", 0.6667, 1.0, 0.1135], ["Si", 0.8333, 0.3333, 0.1135], ["Si", 0.0, 0.6667, 0.1135], ["Si", 0.0, 0.1667, 0.1135], ["C", 0.1667, 0.6667, 0.1277], ["C", 0.3333, 0.0, 0.1277], ["C", 0.1667, 0.1667, 0.1277], ["C", 0.3333, 0.5, 0.1277], ["C", 0.5, 0.8333, 0.1277], ["C", 0.5, 0.3333, 0.1277], ["C", 0.6667, 0.6667, 0.1277], ["C", 0.8333, 0.0, 0.1277], ["C", 0.6667, 0.1667, 0.1277], ["C", 0.8333, 0.5, 0.1277], ["C", 0.0, 0.8333, 0.1277], ["C", 0.0, 0.3333, 0.1277], ["Si", 0.1667, 0.6667, 0.1703], ["Si", 0.3333, 0.0, 0.1703], ["Si", 0.1667, 0.1667, 0.1703], ["Si", 0.3333, 0.5, 0.1703], ["Si", 0.5, 0.8333, 0.1703], ["Si", 0.5, 0.3333, 0.1703], ["Si", 0.6667, 0.6667, 0.1703], ["Si", 0.8333, 0.0, 0.1703], ["Si", 0.6667, 0.1667, 0.1703], ["Si", 0.8333, 0.5, 0.1703], ["Si", 0.0, 0.8333, 0.1703], ["Si", 0.0, 0.3333, 0.1703], ["C", 1.0, 0.5, 0.1844], ["C", 0.1667, 0.8333, 0.1844], ["C", 0.0, 0.0, 0.1844], ["C", 0.1667, 0.3333, 0.1844], ["C", 0.3333, 0.6667, 0.1844], ["C", 0.3333, 0.1667, 0.1844], ["C", 0.5, 0.5, 0.1844], ["C", 0.6667, 0.8333, 0.1844], ["C", 0.5, 1.0, 0.1844], ["C", 0.6667, 0.3333, 0.1844], ["C", 0.8333, 0.6667, 0.1844], ["C", 0.8333, 0.1667, 0.1844], ["Si", 1.0, 0.5, 0.227], ["Si", 0.1667, 0.8333, 0.227], ["Si", 0.0, 0.0, 0.227], ["Si", 0.1667, 0.3333, 0.227], ["Si", 0.3333, 0.6667, 0.227], ["Si", 0.3333, 0.1667, 0.227], ["Si", 0.5, 0.5, 0.227], ["Si", 0.6667, 0.8333, 0.227], ["Si", 0.5, 1.0, 0.227], ["Si", 0.6667, 0.3333, 0.227], ["Si", 0.8333, 0.6667, 0.227], ["Si", 0.8333, 0.1667, 0.227], ["C", 0.1667, 0.6667, 0.2413], ["C", 0.3333, 0.0, 0.2413], ["C", 0.1667, 0.1667, 0.2413], ["C", 0.3333, 0.5, 0.2413], ["C", 0.5, 0.8333, 0.2413], ["C", 0.5, 0.3333, 0.2413], ["C", 0.6667, 0.6667, 0.2413], ["C", 0.8333, 0.0, 0.2413], ["C", 0.6667, 0.1667, 0.2413], ["C", 0.8333, 0.5, 0.2413], ["C", 0.0, 0.8333, 0.2413], ["C", 0.0, 0.3333, 0.2413], ["H", 0.1667, 0.6667, 0.2654], ["H", 0.3333, 0.0, 0.2654], ["H", 0.1667, 0.1667, 0.2654], ["H", 0.3333, 0.5, 0.2654], ["H", 0.5, 0.8333, 0.2654], ["H", 0.5, 0.3333, 0.2654], ["H", 0.6667, 0.6667, 0.2654], ["H", 0.8333, 0.0, 0.2654], ["H", 0.6667, 0.1667, 0.2654], ["H", 0.8333, 0.5, 0.2654], ["H", 0.0, 0.8333, 0.2654], ["H", 0.0, 0.3333, 0.2654], ["O", 0.9887, 0.3399, 0.812], ["O", 0.3983, 0.0384, 0.7396], ["O", 0.5424, 0.8469, 0.8579], ["O", 0.6831, 0.5639, 0.7115], ["O", 0.4741, 0.3643, 0.8112], ["Be", 0.9458, 0.7366, 0.8494], ["O", 0.7902, 0.379, 0.7384], ["O", 0.8253, 0.1892, 0.6535], ["O", 0.3161, 0.3599, 0.7011], ["O", 0.6728, 0.3504, 0.964], ["O", 0.0569, 0.9252, 0.9197], ["Be", 0.9773, 0.2463, 0.9471], ["O", 0.027, 0.033, 0.6549], ["O", 0.6553, 0.148, 0.8347], ["Be", 0.763, 0.2177, 0.8882], ["O", 0.3122, 0.7494, 0.7555], ["Ta", 0.8326, 0.5845, 0.7408], ["Be", 0.2284, 0.248, 0.8666], ["Be", 0.7211, 0.6238, 0.8977], ["O", 0.0692, 0.6771, 0.9123], ["Be", 0.349, 0.4426, 0.6701], ["O", 0.3984, 0.8436, 0.6993], ["O", 0.6004, 0.9138, 0.7991], ["O", 0.0711, 0.2155, 0.8582], ["O", 0.298, 0.1642, 0.8396], ["O", 0.2449, 0.194, 0.899], ["O", 0.1231, 0.0271, 0.7995], ["O", 0.1686, 0.8168, 0.6559], ["Be", 0.622, 0.4072, 0.7938], ["Ta", 0.6145, 0.1731, 0.7402], ["O", 0.0003, 0.1786, 0.9181], ["O", 0.0865, 0.8929, 0.8584], ["Ta", 0.1377, 0.1661, 0.6869], ["Be", 0.7033, 0.9999, 0.7692], ["O", 0.3399, 0.2499, 0.756], ["Ta", 0.3964, 0.8431, 0.7923], ["Be", 0.6722, 0.5014, 0.9491], ["O", 0.6562, 0.2127, 0.9125], ["O", 0.9023, 0.7397, 0.8142], ["Be", 0.691, 0.1855, 0.6664], ["O", 0.99, 0.6453, 0.7106], ["O", 0.4994, 0.5073, 0.6535], ["O", 0.2266, 0.5862, 0.7071], ["Be", 0.709, 0.5016, 0.8513], ["Ta", 0.364, 0.177, 0.7936], ["O", 0.8364, 0.6736, 0.9626], ["O", 0.382, 0.5352, 0.7523], ["O", 0.905, 0.7711, 0.7571], ["O", 0.1189, 0.801, 0.9639], ["Ta", 0.1778, 0.8577, 0.8947], ["Be", 0.1602, 0.0179, 0.8359], ["Be", 0.068, 0.65, 0.9463], ["Be", 0.3004, 0.5078, 0.8737], ["Be", 0.2534, 0.5722, 0.7433], ["O", 0.5698, 0.9686, 0.7478], ["Be", 0.0726, 0.3434, 0.841], ["O", 0.828, 0.1987, 0.9624], ["O", 0.8358, 0.9707, 0.7615], ["O", 0.6442, 0.3068, 0.6556], ["Be", 0.8787, 0.9957, 0.7267], ["O", 0.7473, 0.4513, 0.8202], ["O", 0.323, 0.6601, 0.6556], ["Be", 0.9086, 0.59, 0.8123], ["O", 0.2786, 0.7859, 0.87], ["O", 0.1425, 0.4918, 0.86], ["O", 0.5874, 0.3491, 0.8637], ["Be", 0.1899, 0.6599, 0.8456], ["O", 0.9956, 0.9802, 0.9662], ["O", 0.5294, 0.0237, 0.6522], ["O", 0.2851, 0.6933, 0.8164], ["O", 0.2047, 0.0665, 0.7079], ["Be", 0.6321, 0.3416, 0.8989], ["Be", 0.9622, 0.1575, 0.8843], ["Be", 0.4219, 0.7857, 0.8839], ["O", 0.3423, 0.9873, 0.9141], ["O", 0.0142, 0.5079, 0.9628], ["Be", 0.6787, 0.2134, 0.9486], ["O", 0.6538, 0.8344, 0.9636], ["Ta", 0.9237, 0.8998, 0.7914], ["O", 0.5013, 0.2722, 0.7114], ["O", 0.6562, 0.826, 0.6529], ["O", 0.3507, 0.9865, 0.8015], ["Be", 0.987, 0.4898, 0.8631], ["O", 0.5331, 0.5233, 0.961], ["O", 0.3014, 0.166, 0.9623], ["O", 0.3539, 0.1935, 0.6559], ["O", 0.798, 0.6445, 0.8669], ["O", 0.4983, 0.6365, 0.7008], ["O", 0.101, 0.4382, 0.7536], ["Ta", 0.1478, 0.1278, 0.9342], ["Ta", 0.6902, 0.7139, 0.6819], ["Ta", 0.1302, 0.6595, 0.6829], ["O", 0.8009, 0.0995, 0.8776], ["Be", 0.4782, 0.9939, 0.9283], ["O", 0.9359, 0.5551, 0.7786], ["Be", 0.3465, 0.1415, 0.7264], ["O", 0.0158, 0.6217, 0.8423], ["O", 0.7778, 0.1765, 0.7663], ["Be", 0.4392, 0.3368, 0.8473], ["Ta", 0.5183, 0.7157, 0.9323], ["O", 0.6659, 0.7179, 0.9105], ["O", 0.8047, 0.8642, 0.7058], ["O", 0.838, 0.3603, 0.869], ["O", 0.6783, 0.4827, 0.9149], ["Be", 0.386, 0.6896, 0.6911], ["Be", 0.4998, 0.2654, 0.675], ["O", 0.9923, 0.1401, 0.7124], ["Ta", 0.6942, 0.9978, 0.8408], ["O", 0.6391, 0.1244, 0.6995], ["Be", 0.5135, 0.9799, 0.6845], ["O", 0.3538, 0.6666, 0.962], ["O", 0.3511, 0.4081, 0.8604], ["Ta", 0.4726, 0.4572, 0.7322], ["O", 0.637, 0.4982, 0.7636], ["O", 0.8409, 0.9594, 0.8223], ["O", 0.1943, 0.3409, 0.6543], ["O", 0.1257, 0.2864, 0.9634], ["O", 0.5083, 0.8762, 0.915], ["O", 0.0146, 0.516, 0.6553], ["Be", 0.4062, 0.8884, 0.7332], ["O", 0.8142, 0.6788, 0.655], ["Be", 0.7081, 0.308, 0.8437], ["Be", 0.9832, 0.8332, 0.9512], ["Ta", 0.9373, 0.3731, 0.7743], ["O", 0.3797, 0.6249, 0.8972], ["O", 0.5337, 0.0516, 0.9615], ["O", 0.5616, 0.2383, 0.7794]]}, "structure_after_r2scan": {"lattice_angstrom": [[9.228, 5.328, 0.0], [-9.228, 5.328, 0.0], [0.0, 0.0, 44.358]], "sites_fractional": [["Si", 0.0017, 0.4986, 0.6176], ["Si", 0.1677, 0.8301, 0.6188], ["Si", 0.0041, 0.0029, 0.6183], ["Si", 0.1705, 0.3323, 0.6174], ["Si", 0.3327, 0.6645, 0.6184], ["Si", 0.3372, 0.1691, 0.6188], ["Si", 0.5018, 0.5002, 0.6165], ["Si", 0.6651, 0.8325, 0.6167], ["Si", 0.5031, 0.0005, 0.6162], ["Si", 0.6632, 0.3276, 0.6183], ["Si", 0.8311, 0.6666, 0.6183], ["Si", 0.8333, 0.1683, 0.618], ["C", 0.1671, 0.6654, 0.6036], ["C", 0.3331, 0.9993, 0.6049], ["C", 0.1699, 0.1666, 0.6035], ["C", 0.3346, 0.5002, 0.6035], ["C", 0.4983, 0.8313, 0.6035], ["C", 0.5018, 0.3335, 0.6035], ["C", 0.6672, 0.6667, 0.6028], ["C", 0.8349, 0.0003, 0.6045], ["C", 0.6675, 0.167, 0.6022], ["C", 0.8325, 0.498, 0.6055], ["C", 0.0012, 0.8329, 0.6052], ["C", 0.0033, 0.3332, 0.6042], ["Si", 0.1669, 0.6665, 0.5611], ["Si", 0.3328, 0.9999, 0.5615], ["Si", 0.1675, 0.1666, 0.5611], ["Si", 0.3333, 0.5001, 0.561], ["Si", 0.4993, 0.8326, 0.5609], ["Si", 0.5003, 0.333, 0.561], ["Si", 0.6667, 0.6666, 0.5607], ["Si", 0.8337, 0.0001, 0.5615], ["Si", 0.6669, 0.167, 0.5606], ["Si", 0.8328, 0.4993, 0.5617], ["Si", 0.0003, 0.8333, 0.5617], ["Si", 0.0008, 0.3333, 0.5613], ["C", 0.1667, 0.5, 0.547], ["C", 0.3333, 0.8333, 0.547], ["C", 0.1667, 1.0, 0.547], ["C", 0.3333, 0.3333, 0.547], ["C", 0.5, 0.6667, 0.547], ["C", 0.5, 0.1667, 0.547], ["C", 0.6667, 0.5, 0.547], ["C", 0.8333, 0.8333, 0.547], ["C", 0.6667, 1.0, 0.547], ["C", 0.8333, 0.3333, 0.547], ["C", 0.0, 0.6667, 0.547], ["C", 0.0, 0.1667, 0.547], ["Si", 0.1667, 0.5, 0.5043], ["Si", 0.3333, 0.8333, 0.5043], ["Si", 0.1667, 1.0, 0.5043], ["Si", 0.3333, 0.3333, 0.5043], ["Si", 0.5, 0.6667, 0.5043], ["Si", 0.5, 0.1667, 0.5043], ["Si", 0.6667, 0.5, 0.5043], ["Si", 0.8333, 0.8333, 0.5043], ["Si", 0.6667, 1.0, 0.5043], ["Si", 0.8333, 0.3333, 0.5043], ["Si", 0.0, 0.6667, 0.5043], ["Si", 0.0, 0.1667, 0.5043], ["C", 0.1667, 0.6667, 0.49], ["C", 0.3333, 0.0, 0.49], ["C", 0.1667, 0.1667, 0.49], ["C", 0.3333, 0.5, 0.49], ["C", 0.5, 0.8333, 0.49], ["C", 0.5, 0.3333, 0.49], ["C", 0.6667, 0.6667, 0.49], ["C", 0.8333, 0.0, 0.49], ["C", 0.6667, 0.1667, 0.49], ["C", 0.8333, 0.5, 0.49], ["C", 0.0, 0.8333, 0.49], ["C", 0.0, 0.3333, 0.49], ["Si", 0.1667, 0.6667, 0.4475], ["Si", 0.3333, 0.0, 0.4475], ["Si", 0.1667, 0.1667, 0.4475], ["Si", 0.3333, 0.5, 0.4475], ["Si", 0.5, 0.8333, 0.4475], ["Si", 0.5, 0.3333, 0.4475], ["Si", 0.6667, 0.6667, 0.4475], ["Si", 0.8333, 0.0, 0.4475], ["Si", 0.6667, 0.1667, 0.4475], ["Si", 0.8333, 0.5, 0.4475], ["Si", 0.0, 0.8333, 0.4475], ["Si", 0.0, 0.3333, 0.4475], ["C", 1.0, 0.5, 0.4334], ["C", 0.1667, 0.8333, 0.4334], ["C", 0.0, 0.0, 0.4334], ["C", 0.1667, 0.3333, 0.4334], ["C", 0.3333, 0.6667, 0.4334], ["C", 0.3333, 0.1667, 0.4334], ["C", 0.5, 0.5, 0.4334], ["C", 0.6667, 0.8333, 0.4334], ["C", 0.5, 1.0, 0.4334], ["C", 0.6667, 0.3333, 0.4334], ["C", 0.8333, 0.6667, 0.4334], ["C", 0.8333, 0.1667, 0.4334], ["Si", 1.0, 0.5, 0.3907], ["Si", 0.1667, 0.8333, 0.3907], ["Si", 0.0, 0.0, 0.3907], ["Si", 0.1667, 0.3333, 0.3907], ["Si", 0.3333, 0.6667, 0.3907], ["Si", 0.3333, 0.1667, 0.3907], ["Si", 0.5, 0.5, 0.3907], ["Si", 0.6667, 0.8333, 0.3907], ["Si", 0.5, 1.0, 0.3907], ["Si", 0.6667, 0.3333, 0.3907], ["Si", 0.8333, 0.6667, 0.3907], ["Si", 0.8333, 0.1667, 0.3907], ["C", 0.1667, 0.6667, 0.3765], ["C", 0.3333, 0.0, 0.3765], ["C", 0.1667, 0.1667, 0.3765], ["C", 0.3333, 0.5, 0.3765], ["C", 0.5, 0.8333, 0.3765], ["C", 0.5, 0.3333, 0.3765], ["C", 0.6667, 0.6667, 0.3765], ["C", 0.8333, 0.0, 0.3765], ["C", 0.6667, 0.1667, 0.3765], ["C", 0.8333, 0.5, 0.3765], ["C", 0.0, 0.8333, 0.3765], ["C", 0.0, 0.3333, 0.3765], ["H", 0.1667, 0.6667, 0.3524], ["H", 0.3333, 0.0, 0.3524], ["H", 0.1667, 0.1667, 0.3524], ["H", 0.3333, 0.5, 0.3524], ["H", 0.5, 0.8333, 0.3524], ["H", 0.5, 0.3333, 0.3524], ["H", 0.6667, 0.6667, 0.3524], ["H", 0.8333, 0.0, 0.3524], ["H", 0.6667, 0.1667, 0.3524], ["H", 0.8333, 0.5, 0.3524], ["H", 0.0, 0.8333, 0.3524], ["H", 0.0, 0.3333, 0.3524], ["Si", 0.0009, 0.5004, 0.9996], ["Si", 0.161, 0.8279, 0.0005], ["Si", 0.998, 0.9974, 0.0029], ["Si", 0.1602, 0.3262, 0.0003], ["Si", 0.3349, 0.6647, 0.9987], ["Si", 0.3279, 0.1663, 0.9996], ["Si", 0.5017, 0.5012, 0.9988], ["Si", 0.664, 0.8334, 0.9998], ["Si", 0.5024, 0.0046, 0.9984], ["Si", 0.6652, 0.3351, 0.0012], ["Si", 0.8344, 0.6699, 0.9994], ["Si", 0.8306, 0.1711, 0.0002], ["C", 0.1688, 0.6659, 0.0139], ["C", 0.3317, 0.9993, 0.012], ["C", 0.1646, 0.1651, 0.0154], ["C", 0.3312, 0.4957, 0.0126], ["C", 0.4985, 0.8356, 0.0134], ["C", 0.4968, 0.3327, 0.0136], ["C", 0.6661, 0.6676, 0.0139], ["C", 0.8309, 0.0022, 0.0134], ["C", 0.6651, 0.1683, 0.0145], ["C", 0.8333, 0.5015, 0.0137], ["C", 0.9988, 0.8322, 0.0159], ["C", 0.9986, 0.3335, 0.0143], ["Si", 0.1674, 0.6665, 0.0564], ["Si", 0.3331, 0.9996, 0.056], ["Si", 0.1667, 0.1666, 0.0573], ["Si", 0.3329, 0.499, 0.056], ["Si", 0.4993, 0.8339, 0.0562], ["Si", 0.4991, 0.3334, 0.0565], ["Si", 0.6666, 0.6667, 0.0564], ["Si", 0.8324, 0.0004, 0.0566], ["Si", 0.6664, 0.1667, 0.0569], ["Si", 0.8335, 0.5007, 0.0564], ["Si", 0.9995, 0.8325, 0.0574], ["Si", 0.9998, 0.3335, 0.0568], ["C", 0.1667, 0.5, 0.0708], ["C", 0.3333, 0.8333, 0.0708], ["C", 0.1667, 1.0, 0.0708], ["C", 0.3333, 0.3333, 0.0708], ["C", 0.5, 0.6667, 0.0708], ["C", 0.5, 0.1667, 0.0708], ["C", 0.6667, 0.5, 0.0708], ["C", 0.8333, 0.8333, 0.0708], ["C", 0.6667, 1.0, 0.0708], ["C", 0.8333, 0.3333, 0.0708], ["C", 0.0, 0.6667, 0.0708], ["C", 0.0, 0.1667, 0.0708], ["Si", 0.1667, 0.5, 0.1135], ["Si", 0.3333, 0.8333, 0.1135], ["Si", 0.1667, 1.0, 0.1135], ["Si", 0.3333, 0.3333, 0.1135], ["Si", 0.5, 0.6667, 0.1135], ["Si", 0.5, 0.1667, 0.1135], ["Si", 0.6667, 0.5, 0.1135], ["Si", 0.8333, 0.8333, 0.1135], ["Si", 0.6667, 1.0, 0.1135], ["Si", 0.8333, 0.3333, 0.1135], ["Si", 0.0, 0.6667, 0.1135], ["Si", 0.0, 0.1667, 0.1135], ["C", 0.1667, 0.6667, 0.1277], ["C", 0.3333, 0.0, 0.1277], ["C", 0.1667, 0.1667, 0.1277], ["C", 0.3333, 0.5, 0.1277], ["C", 0.5, 0.8333, 0.1277], ["C", 0.5, 0.3333, 0.1277], ["C", 0.6667, 0.6667, 0.1277], ["C", 0.8333, 0.0, 0.1277], ["C", 0.6667, 0.1667, 0.1277], ["C", 0.8333, 0.5, 0.1277], ["C", 0.0, 0.8333, 0.1277], ["C", 0.0, 0.3333, 0.1277], ["Si", 0.1667, 0.6667, 0.1703], ["Si", 0.3333, 0.0, 0.1703], ["Si", 0.1667, 0.1667, 0.1703], ["Si", 0.3333, 0.5, 0.1703], ["Si", 0.5, 0.8333, 0.1703], ["Si", 0.5, 0.3333, 0.1703], ["Si", 0.6667, 0.6667, 0.1703], ["Si", 0.8333, 0.0, 0.1703], ["Si", 0.6667, 0.1667, 0.1703], ["Si", 0.8333, 0.5, 0.1703], ["Si", 0.0, 0.8333, 0.1703], ["Si", 0.0, 0.3333, 0.1703], ["C", 1.0, 0.5, 0.1844], ["C", 0.1667, 0.8333, 0.1844], ["C", 0.0, 0.0, 0.1844], ["C", 0.1667, 0.3333, 0.1844], ["C", 0.3333, 0.6667, 0.1844], ["C", 0.3333, 0.1667, 0.1844], ["C", 0.5, 0.5, 0.1844], ["C", 0.6667, 0.8333, 0.1844], ["C", 0.5, 1.0, 0.1844], ["C", 0.6667, 0.3333, 0.1844], ["C", 0.8333, 0.6667, 0.1844], ["C", 0.8333, 0.1667, 0.1844], ["Si", 1.0, 0.5, 0.227], ["Si", 0.1667, 0.8333, 0.227], ["Si", 0.0, 0.0, 0.227], ["Si", 0.1667, 0.3333, 0.227], ["Si", 0.3333, 0.6667, 0.227], ["Si", 0.3333, 0.1667, 0.227], ["Si", 0.5, 0.5, 0.227], ["Si", 0.6667, 0.8333, 0.227], ["Si", 0.5, 1.0, 0.227], ["Si", 0.6667, 0.3333, 0.227], ["Si", 0.8333, 0.6667, 0.227], ["Si", 0.8333, 0.1667, 0.227], ["C", 0.1667, 0.6667, 0.2413], ["C", 0.3333, 0.0, 0.2413], ["C", 0.1667, 0.1667, 0.2413], ["C", 0.3333, 0.5, 0.2413], ["C", 0.5, 0.8333, 0.2413], ["C", 0.5, 0.3333, 0.2413], ["C", 0.6667, 0.6667, 0.2413], ["C", 0.8333, 0.0, 0.2413], ["C", 0.6667, 0.1667, 0.2413], ["C", 0.8333, 0.5, 0.2413], ["C", 0.0, 0.8333, 0.2413], ["C", 0.0, 0.3333, 0.2413], ["H", 0.1667, 0.6667, 0.2654], ["H", 0.3333, 0.0, 0.2654], ["H", 0.1667, 0.1667, 0.2654], ["H", 0.3333, 0.5, 0.2654], ["H", 0.5, 0.8333, 0.2654], ["H", 0.5, 0.3333, 0.2654], ["H", 0.6667, 0.6667, 0.2654], ["H", 0.8333, 0.0, 0.2654], ["H", 0.6667, 0.1667, 0.2654], ["H", 0.8333, 0.5, 0.2654], ["H", 0.0, 0.8333, 0.2654], ["H", 0.0, 0.3333, 0.2654], ["O", 0.9868, 0.3238, 0.8116], ["O", 0.3957, 0.0215, 0.739], ["O", 0.536, 0.8261, 0.8582], ["O", 0.682, 0.5502, 0.711], ["O", 0.472, 0.3455, 0.8107], ["Be", 0.9395, 0.7161, 0.8497], ["O", 0.7879, 0.3605, 0.7383], ["O", 0.8236, 0.1819, 0.6537], ["O", 0.3167, 0.3459, 0.7013], ["O", 0.6579, 0.3323, 0.9639], ["O", 0.0604, 0.9237, 0.9198], ["Be", 0.9773, 0.2417, 0.9471], ["O", 0.0244, 0.0227, 0.655], ["O", 0.6508, 0.1256, 0.8352], ["Be", 0.7609, 0.1993, 0.8882], ["O", 0.3092, 0.7312, 0.7553], ["Ta", 0.8315, 0.5674, 0.74], ["Be", 0.2253, 0.2319, 0.8664], ["Be", 0.7111, 0.6018, 0.8983], ["O", 0.061, 0.6699, 0.913], ["Be", 0.3478, 0.4235, 0.6699], ["O", 0.398, 0.8301, 0.6993], ["O", 0.5999, 0.895, 0.7994], ["O", 0.0675, 0.1981, 0.8579], ["O", 0.2925, 0.1454, 0.8393], ["O", 0.2459, 0.1854, 0.8989], ["O", 0.1183, 0.0053, 0.7994], ["O", 0.1672, 0.8088, 0.6561], ["Be", 0.6192, 0.3867, 0.7932], ["Ta", 0.613, 0.1552, 0.7399], ["O", 0.0022, 0.1763, 0.9179], ["O", 0.0795, 0.8744, 0.8582], ["Ta", 0.1359, 0.1526, 0.6869], ["Be", 0.7003, 0.9814, 0.7696], ["O", 0.3361, 0.2315, 0.7559], ["Ta", 0.3958, 0.8252, 0.792], ["Be", 0.6198, 0.4456, 0.9475], ["O", 0.6555, 0.1985, 0.9122], ["O", 0.8945, 0.7169, 0.8144], ["Be", 0.6872, 0.1743, 0.6662], ["O", 0.9908, 0.6304, 0.7108], ["O", 0.4992, 0.5011, 0.6538], ["O", 0.2258, 0.5718, 0.7069], ["Be", 0.7041, 0.4798, 0.8509], ["Ta", 0.3604, 0.1578, 0.7931], ["O", 0.8515, 0.6872, 0.9628], ["O", 0.3819, 0.5198, 0.753], ["O", 0.9003, 0.7514, 0.7571], ["O", 0.127, 0.803, 0.9639], ["Ta", 0.174, 0.8477, 0.8951], ["Be", 0.1545, 0.9992, 0.8355], ["Be", 0.0616, 0.6478, 0.9473], ["Be", 0.2986, 0.4914, 0.8735], ["Be", 0.2519, 0.5554, 0.7428], ["O", 0.5649, 0.95, 0.7486], ["Be", 0.0716, 0.3265, 0.8404], ["O", 0.8273, 0.1941, 0.9625], ["O", 0.8316, 0.951, 0.7619], ["O", 0.6419, 0.2981, 0.6559], ["Be", 0.8778, 0.9793, 0.7274], ["O", 0.7439, 0.4304, 0.8199], ["O", 0.3188, 0.6538, 0.6555], ["Be", 0.9047, 0.5697, 0.8118], ["O", 0.2718, 0.7682, 0.8709], ["O", 0.14, 0.4744, 0.8596], ["O", 0.5821, 0.3259, 0.8628], ["Be", 0.1872, 0.6452, 0.8459], ["O", 0.0016, 0.9837, 0.9661], ["O", 0.5257, 0.0171, 0.6524], ["O", 0.2855, 0.6797, 0.817], ["O", 0.2034, 0.0521, 0.7075], ["Be", 0.6207, 0.3167, 0.8978], ["Be", 0.9604, 0.1412, 0.8845], ["Be", 0.4146, 0.7675, 0.8844], ["O", 0.3412, 0.9758, 0.914], ["O", 0.0117, 0.5052, 0.9631], ["Be", 0.6749, 0.199, 0.9487], ["O", 0.6515, 0.826, 0.9632], ["Ta", 0.9187, 0.8786, 0.7918], ["O", 0.5002, 0.2562, 0.7114], ["O", 0.6521, 0.8179, 0.6536], ["O", 0.3497, 0.9685, 0.801], ["Be", 0.9836, 0.4696, 0.862], ["O", 0.5227, 0.5072, 0.9615], ["O", 0.3052, 0.1667, 0.9624], ["O", 0.3514, 0.1877, 0.6559], ["O", 0.7913, 0.6207, 0.8676], ["O", 0.497, 0.625, 0.7017], ["O", 0.1007, 0.4199, 0.7532], ["Ta", 0.1503, 0.1266, 0.9347], ["Ta", 0.6871, 0.7026, 0.6815], ["Ta", 0.1332, 0.6506, 0.6822], ["O", 0.798, 0.0794, 0.8781], ["Be", 0.4712, 0.9756, 0.9291], ["O", 0.933, 0.5363, 0.7782], ["Be", 0.3455, 0.1263, 0.726], ["O", 0.0121, 0.603, 0.8419], ["O", 0.7759, 0.1576, 0.7659], ["Be", 0.4346, 0.3178, 0.8465], ["Ta", 0.5156, 0.7034, 0.9328], ["O", 0.6605, 0.7004, 0.9108], ["O", 0.8029, 0.8491, 0.7063], ["O", 0.8352, 0.3405, 0.8684], ["O", 0.6502, 0.453, 0.9142], ["Be", 0.3833, 0.6748, 0.6911], ["Be", 0.4971, 0.2534, 0.6749], ["O", 0.9919, 0.124, 0.7133], ["Ta", 0.6899, 0.9758, 0.8414], ["O", 0.6393, 0.1074, 0.6995], ["Be", 0.5132, 0.9651, 0.684], ["O", 0.3535, 0.6599, 0.9623], ["O", 0.3483, 0.3914, 0.8596], ["Ta", 0.4734, 0.4452, 0.732], ["O", 0.6353, 0.4803, 0.7633], ["O", 0.8376, 0.9362, 0.8233], ["O", 0.193, 0.3319, 0.6547], ["O", 0.1259, 0.285, 0.9635], ["O", 0.5027, 0.8612, 0.9149], ["O", 0.0132, 0.5078, 0.6553], ["Be", 0.4028, 0.872, 0.7333], ["O", 0.8125, 0.6703, 0.655], ["Be", 0.704, 0.2862, 0.8431], ["Be", 0.9884, 0.8352, 0.9518], ["Ta", 0.9361, 0.355, 0.7735], ["O", 0.374, 0.607, 0.8975], ["O", 0.5318, 0.0393, 0.9615], ["O", 0.5594, 0.2198, 0.7792]]}, "definitions": "The barrier for holes is the channel's valence edge less the insulator's, and that for electrons is the insulator's conduction edge less the channel's. By our own rule, the glass's valence edge passes over one filled level for every 20 anions, which in oxides usually puts it 0.2 to 0.7 eV under the highest, and with nitrogen can put it further. Its conduction edge passes over up to as many empty levels that are spread over fewer than ten atoms.", "run_times": ["r²SCAN and HSE06 on the channel's crystal (8 atoms): 8 s on 16 vCPUs (Intel Xeon).", "melt, quench and vibrations of the glass with PET-MAD, 6 runs (130 atoms): 1,464 to 1,588 s each on 4 vCPUs (Intel Xeon).", "r²SCAN relaxation of the glass in the DFT code, 6 runs (130 atoms): 190 to 604 s each on 16 vCPUs (AMD EPYC, Intel Xeon).", "levels of the glass in the DFT code, once with HSE06 and twice with dielectric-dependent PBE0, 6 runs (130 atoms): 199 to 455 s each on 16 vCPUs (AMD EPYC, Intel Xeon).", "melt and quench of the insulator on the channel with PET-MAD, 10 runs (295 atoms): 1,295 to 3,525 s each on 16 vCPUs (AMD EPYC, Intel Xeon).", "r²SCAN relaxation of the stack in the DFT code, 10 runs (391 atoms): 182 to 538 s each on 16 vCPUs (AMD EPYC, Intel Xeon)."]}